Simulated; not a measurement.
{"series": "The residual resistivity of amorphous Ta–Al–N with Ta:Al about 2:3", "what_changes": "the share of N", "about": "These values are gathered from the members' own records, and the series may have further members that aren't given here. A pair of members is compared in the methods that have both. The methods disagree on it if two put it in opposite orders, each by more than any stated margin, and it's otherwise too close to tell if one is within that margin. Signs are counted likewise. A percentage is null where the mean size is within the margin. Agreement between methods doesn't show that they're right.", "quantities": [{"quantity": "the residual resistivity, in µΩ·cm", "methods_and_checks": ["The Kubo–Greenwood formula on plane-wave DFT in VASP, with our own extrapolation from an added scattering rate η to none, in three glasses of about 140 atoms that a learned potential quenched, with their atoms at rest after relaxations by a learned potential and then PBEsol. The cells' scatter leaves a value unsure by several per cent or more, in all the methods alike, so close members' order is unsure. We haven't tested the size of the glass's cell, or the speed of its quench. This method missed its lab check on glasses. r²SCAN (or PBEsol, for one with moments) was off by a factor of 1.5 on average, where our limit for passing is 1.35, against the measured resistivities of 14 amorphous alloys of transition metals with Si, Al or N. It was too low for 12 of them, and sevenfold too low for the richest in Si. It also put two of Ti with Si in the wrong order, among three pairs that differ only in composition. All were of two elements, only one had N, and none had Cu, Ru, Rh, Ir, B, C, O or two transition metals."], "members": [{"member": "10.0 at.% N", "r²SCAN": 201.0, "PBEsol": 192.0, "LDA": 191.0}, {"member": "25.0 at.% N", "r²SCAN": 259.0, "PBEsol": 242.0, "LDA": 240.0}], "agreement": {"margin": 10.0, "all methods": {"on_each_member's_sign": {"agree": 2, "disagree": 0}, "on_each_pair's_order": {"agree": 1, "disagree": 0}}, "PBEsol against r²SCAN": {"on_each_member's_sign": {"agree": 2, "disagree": 0}, "on_each_pair's_order": {"agree": 1, "disagree": 0}, "mean_difference": -13.0, "mean_absolute_difference_as_percent_of_the_mean_size": 5.7, "mean_absolute_difference_in_changes_between_members_as_percent_of_their_mean_size": 13.8}, "LDA against r²SCAN": {"on_each_member's_sign": {"agree": 2, "disagree": 0}, "on_each_pair's_order": {"agree": 1, "disagree": 0}, "mean_difference": -14.5, "mean_absolute_difference_as_percent_of_the_mean_size": 6.3, "mean_absolute_difference_in_changes_between_members_as_percent_of_their_mean_size": 15.5}}}]}